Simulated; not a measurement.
{"material": "La(111) on Ti-ended Ti₂AlC(0001) (211 MAX structure)", "family": "metal films on conducting carbides and nitrides", "design": {"metal": "La(111)", "substrate": "Ti2AlC(0001):Ti"}, "interface": "La(111) on Ti-ended Ti₂AlC(0001) (211 MAX structure)", "metal_structure": "fcc", "model": "A clean film on a clean face, at 0 K. It is strained to a common cell with at least six of its atoms to a layer, and never to a smaller one or a multiple of that, even where the two lattices match, so it usually meets the face at many different sites. The work of adhesion is the work to part them, or twice the metal's surface energy if that is less. The contact angle follows from it by the Young–Dupré equation.", "method": "r²SCAN+rVV10 with PAW at 450 eV, in the DFT code. The learned potential PET-MAD searched for the face's reconstruction and the film's placing, and DFT relaxed the lowest that it found, with the ceramic's lower half held and the film's outer layers rigid. There is no dipole correction. Each material's crystal and surface energy, and an insulator's band edges, were calculated once beforehand, and aren't among this design's timed runs.", "check_against_measurements": {"summary": "The work of adhesion was compared with published wetting, mostly read at second hand (Samsonov 1980, Xiao 1996, Nicholas 1998, Frage 2002, and others). Nearly all is of liquid drops, whose works were divided by 0.78, the median ratio of the liquids' measured tensions to the calculated surface energies. Only six pairs on these crystals were scored, too few for a verdict. Changes between Ag, Cu, Co and Ni on TiN were 0.89 J/m² off, against 1.68 for predicting none. The one change of substrate was 2.7 J/m² off, against a single doubtful angle for Co on ZrN, so the least change is supported only for a change of metal. On TiN and TiC, Ag, Cu, Co and Sn came out 0.5 to 1.2 J/m² too high. Pairs that reacted in the laboratory or were disputed were left out, though some are allowed here, such as Co on TiC. The angle was not scored, and the height is unchecked. Those six are all on the rock salt structure. Two that were found later, Cu on Mo₂C and Ag on Ti₂SnC, were missed by 0.1 and 0.2 J/m². The second was calculated to wet fully, so its value is just twice silver's surface energy. The other structures are unchecked, as are films of Sb, Bi and compounds.", "properties": {"work of adhesion": {"bar": "missed, with an error in a change of 1.30 J/m² where at most 0.45 was allowed, on 4 independent changes where 8 were needed", "least_change_taken_as_resolved": "1.5 J/m²"}}}, "warnings": ["This face's ending names its highest atoms, or an ionic crystal's highest cation, which needn't make up its whole outer plane."], "work_of_adhesion_J_per_m2": 1.7, "work_to_part_J_per_m2": 2.82, "work_to_part_before_sides_relax_J_per_m2": 2.84, "work_to_part_by_PET_MAD_J_per_m2": 2.52, "given_back_as_sides_relax_J_per_m2": {"film": 0.02, "ceramic": 0.01}, "contact_angle_degrees": 0, "metal_surface_energy_J_per_m2": 0.85, "ceramic_surface_energy_mean_of_both_faces_J_per_m2": 2.33, "first_layer_above_highest_ceramic_atom_angstrom": 2.92, "first_layer_to_nearest_ceramic_atom": {"La–Al": {"least_angstrom": 7.55, "mean_angstrom": 7.59, "film_atoms": 9, "film_atoms_near_the_least": 9, "near_means_within_angstrom": 0.35}, "La–Ti": {"least_angstrom": 3.04, "mean_angstrom": 3.16, "film_atoms": 9, "film_atoms_near_the_least": 9, "near_means_within_angstrom": 0.35}, "La–C": {"least_angstrom": 4.04, "mean_angstrom": 4.23, "film_atoms": 9, "film_atoms_near_the_least": 9, "near_means_within_angstrom": 0.35}}, "in_the_top_angstrom_of_a_cell_of_the_bare_face": "1 Ti", "area_angstrom2": 104.7, "film_principal_strains": [-0.0091, -0.0091], "angle_as_laid_between_film_shortest_in_plane_bond_and_face_shortest_repeat_degrees": 13.9, "k_mesh": [3, 3, 1], "crystals": ["Ti₂AlC is indexed in P63/mmc, with a = 3.049 Å, c = 13.687 Å, as DFT relaxed it. It started from the Materials Project's entry mp-12990, which PET-MAD relaxed first."], "structure_relaxed_by_PET_MAD": {"cell_angstrom": [[3.049, -10.563, 0.0], [10.673, -2.641, 0.0], [0.0, 0.0, 34.287]], "elements": ["Al", "Al", "Al", "Al", "Al", "Al", "Al", "Al", "Al", "Al", "Al", "Al", "Al", "Ti", "Ti", "Ti", "Ti", "Ti", "Ti", "Ti", "Ti", "Ti", "Ti", "Ti", "Ti", "Ti", "C", "C", "C", "C", "C", "C", "C", "C", "C", "C", "C", "C", "C", "Ti", "Ti", "Ti", "Ti", "Ti", "Ti", "Ti", "Ti", "Ti", "Ti", "Ti", "Ti", "Ti", "Al", "Al", "Al", "Al", "Al", "Al", "Al", "Al", "Al", "Al", "Al", "Al", "Al", "Ti", "Ti", "Ti", "Ti", "Ti", "Ti", "Ti", "Ti", "Ti", "Ti", "Ti", "Ti", "Ti", "C", "C", "C", "C", "C", "C", "C", "C", "C", "C", "C", "C", "C", "Ti", "Ti", "Ti", "Ti", "Ti", "Ti", "Ti", "Ti", "Ti", "Ti", "Ti", "Ti", "Ti", "La", "La", "La", "La", "La", "La", "La", "La", "La", "La", "La", "La", "La", "La", "La", "La", "La", "La", "La", "La", "La", "La", "La", "La", "La", "La", "La", "La", "La", "La", "La", "La", "La", "La", "La", "La"], "positions_angstrom": [[9.148, -8.803, 5.5], [6.098, -8.803, 5.5], [3.049, -8.803, 5.5], [7.623, -6.162, 5.5], [4.574, -6.162, 5.5], [12.197, -8.803, 5.5], [6.098, -3.521, 5.5], [3.049, -3.521, 5.5], [10.673, -6.162, 5.5], [7.623, -11.444, 5.5], [1.524, -0.88, 5.5], [9.148, -3.521, 5.5], [10.673, -11.444, 5.5], [10.672, -9.683, 7.73], [7.623, -9.683, 7.73], [4.574, -9.683, 7.73], [9.148, -7.042, 7.73], [6.098, -7.042, 7.73], [3.049, -7.042, 7.73], [7.623, -4.402, 7.73], [4.574, -4.402, 7.73], [1.524, -4.402, 7.73], [6.098, -1.761, 7.73], [3.049, -1.761, 7.73], [10.672, -4.402, 7.73], [12.197, -12.324, 7.73], [12.197, -10.564, 8.892], [9.148, -10.564, 8.892], [6.098, -10.564, 8.892], [10.673, -7.923, 8.892], [7.623, -7.923, 8.892], [4.574, -7.923, 8.892], [9.148, -5.282, 8.892], [6.098, -5.282, 8.892], [3.049, -5.282, 8.892], [7.623, -2.641, 8.892], [4.574, -2.641, 8.892], [1.524, -2.641, 8.892], [10.673, -2.641, 8.892], [9.148, -8.803, 10.03], [6.099, -8.803, 10.03], [3.049, -8.803, 10.03], [7.624, -6.162, 10.03], [4.574, -6.162, 10.03], [12.198, -8.803, 10.03], [6.099, -3.521, 10.03], [3.049, -3.521, 10.03], [10.673, -6.162, 10.03], [7.624, -11.444, 10.03], [1.525, -0.88, 10.03], [9.148, -3.521, 10.03], [10.673, -11.444, 10.03], [10.668, -9.686, 12.305], [7.625, -9.684, 12.307], [4.579, -9.686, 12.307], [9.143, -7.04, 12.307], [6.105, -7.038, 12.307], [3.054, -7.045, 12.299], [7.624, -4.394, 12.311], [4.577, -4.395, 12.305], [1.52, -4.4, 12.304], [6.097, -1.759, 12.309], [3.049, -1.756, 12.307], [10.67, -4.398, 12.31], [12.198, -12.325, 12.309], [9.147, -8.808, 14.584], [6.114, -8.805, 14.582], [3.066, -8.817, 14.577], [7.626, -6.151, 14.589], [4.589, -6.158, 14.572], [12.197, -8.818, 14.564], [6.099, -3.512, 14.59], [3.041, -3.52, 14.574], [10.665, -6.168, 14.579], [7.624, -11.445, 14.589], [1.526, -0.887, 14.586], [9.151, -3.517, 14.591], [10.672, -11.451, 14.584], [12.212, -10.574, 15.721], [9.15, -10.568, 15.743], [6.107, -10.57, 15.737], [10.667, -7.941, 15.725], [7.626, -7.915, 15.742], [4.607, -7.931, 15.721], [9.143, -5.278, 15.746], [6.098, -5.26, 15.742], [3.043, -5.289, 15.71], [7.629, -2.629, 15.748], [4.566, -2.64, 15.738], [1.516, -2.659, 15.728], [13.738, -13.213, 15.746], [10.697, -9.712, 16.875], [7.627, -9.671, 16.887], [4.603, -9.684, 16.889], [9.151, -7.045, 16.881], [6.11, -6.998, 16.879], [3.093, -7.061, 16.82], [7.619, -4.368, 16.893], [4.527, -4.398, 16.865], [1.507, -4.448, 16.858], [6.084, -1.761, 16.897], [3.021, -1.775, 16.879], [10.675, -4.423, 16.879], [12.227, -12.314, 16.88], [17.789, -13.983, 19.794], [13.946, -13.49, 19.822], [21.526, -14.913, 19.797], [16.488, -10.896, 19.759], [13.288, -9.526, 19.564], [20.427, -11.34, 19.754], [19.188, -17.484, 19.721], [15.426, -16.552, 19.758], [22.204, -18.948, 19.843], [18.83, -15.286, 22.54], [15.362, -14.231, 22.57], [22.122, -16.446, 22.579], [17.952, -11.567, 22.544], [14.016, -11.074, 22.6], [21.496, -12.742, 22.545], [19.682, -19.079, 22.589], [16.325, -17.906, 22.488], [23.607, -19.595, 22.663], [20.697, -17.015, 25.768], [17.139, -16.134, 25.768], [13.581, -15.254, 25.768], [19.68, -13.494, 25.768], [16.123, -12.613, 25.768], [12.565, -11.733, 25.768], [18.664, -9.972, 25.768], [15.106, -9.092, 25.768], [11.548, -8.212, 25.768], [17.647, -14.08, 28.787], [14.09, -13.2, 28.787], [21.205, -14.961, 28.787], [16.631, -10.559, 28.787], [13.073, -9.679, 28.787], [20.188, -11.44, 28.787], [18.664, -17.602, 28.787], [15.106, -16.721, 28.787], [22.221, -18.482, 28.787]]}, "structure_relaxed_by_DFT": {"cell_angstrom": [[3.049, -10.563, 0.0], [10.673, -2.641, 0.0], [0.0, 0.0, 34.287]], "elements": ["Al", "Al", "Al", "Al", "Al", "Al", "Al", "Al", "Al", "Al", "Al", "Al", "Al", "Ti", "Ti", "Ti", "Ti", "Ti", "Ti", "Ti", "Ti", "Ti", "Ti", "Ti", "Ti", "Ti", "C", "C", "C", "C", "C", "C", "C", "C", "C", "C", "C", "C", "C", "Ti", "Ti", "Ti", "Ti", "Ti", "Ti", "Ti", "Ti", "Ti", "Ti", "Ti", "Ti", "Ti", "Al", "Al", "Al", "Al", "Al", "Al", "Al", "Al", "Al", "Al", "Al", "Al", "Al", "Ti", "Ti", "Ti", "Ti", "Ti", "Ti", "Ti", "Ti", "Ti", "Ti", "Ti", "Ti", "Ti", "C", "C", "C", "C", "C", "C", "C", "C", "C", "C", "C", "C", "C", "Ti", "Ti", "Ti", "Ti", "Ti", "Ti", "Ti", "Ti", "Ti", "Ti", "Ti", "Ti", "Ti", "La", "La", "La", "La", "La", "La", "La", "La", "La", "La", "La", "La", "La", "La", "La", "La", "La", "La", "La", "La", "La", "La", "La", "La", "La", "La", "La", "La", "La", "La", "La", "La", "La", "La", "La", "La"], "positions_angstrom": [[9.148, -8.803, 5.5], [6.098, -8.803, 5.5], [3.049, -8.803, 5.5], [7.623, -6.162, 5.5], [4.574, -6.162, 5.5], [12.197, -8.803, 5.5], [6.098, -3.521, 5.5], [3.049, -3.521, 5.5], [10.673, -6.162, 5.5], [7.623, -11.444, 5.5], [1.524, -0.88, 5.5], [9.148, -3.521, 5.5], [10.673, -11.444, 5.5], [10.672, -9.683, 7.73], [7.623, -9.683, 7.73], [4.574, -9.683, 7.73], [9.148, -7.042, 7.73], [6.098, -7.042, 7.73], [3.049, -7.042, 7.73], [7.623, -4.402, 7.73], [4.574, -4.402, 7.73], [1.524, -4.402, 7.73], [6.098, -1.761, 7.73], [3.049, -1.761, 7.73], [10.672, -4.402, 7.73], [12.197, -12.324, 7.73], [12.197, -10.564, 8.892], [9.148, -10.564, 8.892], [6.098, -10.564, 8.892], [10.673, -7.923, 8.892], [7.623, -7.923, 8.892], [4.574, -7.923, 8.892], [9.148, -5.282, 8.892], [6.098, -5.282, 8.892], [3.049, -5.282, 8.892], [7.623, -2.641, 8.892], [4.574, -2.641, 8.892], [1.524, -2.641, 8.892], [10.673, -2.641, 8.892], [9.148, -8.803, 10.03], [6.099, -8.803, 10.03], [3.049, -8.803, 10.03], [7.624, -6.162, 10.03], [4.574, -6.162, 10.03], [12.198, -8.803, 10.03], [6.099, -3.521, 10.03], [3.049, -3.521, 10.03], [10.673, -6.162, 10.03], [7.624, -11.444, 10.03], [1.525, -0.88, 10.03], [9.148, -3.521, 10.03], [10.673, -11.444, 10.03], [10.666, -9.687, 12.308], [7.62, -9.682, 12.306], [4.568, -9.686, 12.309], [9.146, -7.041, 12.31], [6.1, -7.041, 12.306], [3.042, -7.047, 12.307], [7.623, -4.398, 12.31], [4.568, -4.396, 12.307], [1.513, -4.401, 12.31], [6.094, -1.756, 12.307], [3.038, -1.757, 12.308], [10.664, -4.4, 12.314], [12.191, -12.329, 12.312], [9.138, -8.804, 14.58], [6.091, -8.803, 14.574], [3.04, -8.808, 14.58], [7.62, -6.155, 14.576], [4.564, -6.16, 14.563], [12.182, -8.805, 14.575], [6.09, -3.511, 14.575], [3.031, -3.518, 14.572], [10.654, -6.159, 14.588], [7.61, -11.44, 14.576], [1.51, -0.881, 14.586], [9.139, -3.519, 14.596], [10.661, -11.444, 14.583], [12.187, -10.563, 15.735], [9.131, -10.563, 15.736], [6.091, -10.561, 15.731], [10.656, -7.929, 15.738], [7.615, -7.924, 15.728], [4.57, -7.92, 15.727], [9.134, -5.279, 15.755], [6.087, -5.274, 15.721], [3.035, -5.284, 15.724], [7.607, -2.633, 15.746], [4.557, -2.632, 15.726], [1.508, -2.642, 15.745], [13.714, -13.204, 15.753], [10.664, -9.701, 16.877], [7.609, -9.676, 16.884], [4.588, -9.668, 16.871], [9.134, -7.054, 16.879], [6.099, -7.016, 16.847], [3.057, -7.044, 16.849], [7.592, -4.389, 16.874], [4.55, -4.394, 16.837], [1.504, -4.423, 16.86], [6.066, -1.753, 16.882], [3.025, -1.762, 16.868], [10.662, -4.403, 16.897], [12.193, -12.317, 16.878], [17.754, -14.137, 19.8], [14.341, -13.194, 19.803], [21.47, -15.073, 19.797], [16.807, -10.53, 19.818], [13.198, -9.767, 19.863], [20.356, -11.613, 19.839], [18.777, -17.609, 19.837], [15.176, -16.815, 19.838], [22.45, -18.57, 19.778], [19.094, -15.577, 22.741], [15.567, -14.632, 22.753], [22.69, -16.465, 22.704], [18.127, -12.05, 22.774], [14.533, -11.13, 22.724], [21.646, -12.978, 22.729], [20.248, -19.074, 22.669], [16.618, -18.188, 22.766], [23.724, -19.993, 22.861], [20.73, -17.044, 25.828], [17.172, -16.163, 25.828], [13.615, -15.283, 25.828], [19.713, -13.522, 25.828], [16.156, -12.642, 25.828], [12.598, -11.762, 25.828], [18.697, -10.001, 25.828], [15.139, -9.121, 25.828], [11.582, -8.241, 25.828], [17.68, -14.109, 28.848], [14.123, -13.229, 28.848], [21.238, -14.99, 28.848], [16.664, -10.588, 28.848], [13.106, -9.708, 28.848], [20.222, -11.468, 28.848], [18.697, -17.63, 28.848], [15.139, -16.75, 28.848], [22.255, -18.511, 28.848]]}, "work_of_adhesion_is_capped": "The calculated work to part is larger than the metal's own work of cohesion, so the work of adhesion is the latter. The work to part is the interface's, and a margin of under about 0.1 J/m² doesn't settle which would break first.", "run_times": ["search of a film's placings with PET-MAD (140 atoms): 109 s on 16 vCPUs (AMD EPYC).", "r²SCAN+rVV10 relaxation of a slab, 5 runs (36 to 140 atoms): 57 to 959 s each on 16 vCPUs (AMD EPYC, Intel Xeon)."]}